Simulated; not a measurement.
{"formula": "Sm2USe5", "space_group": "Pnma", "property": "Bader charges", "method": {"name": "r²SCAN+rVV10, with Bader's analysis of the density", "program": "our DFT code", "known_error": "In our tests on ten compounds of lanthanides with 4f in the core, our DFT code's charge on the lanthanide was 0.03 to 0.08 e higher than VASP's, and no other element's differed by more."}, "notes": ["Sites are numbered by element in the order of the structure's list, and are given only where an element's atoms differ by 0.05 e or more.", "A Bader charge is not an oxidation state: in a salt it's usually smaller, and in an alloy it also counts how the atoms share the space.", "Our own script averages the atoms' charges, and gives any maximum of the density on a bond between two like atoms of a non-metal or metalloid to those atoms.", "The values leave out spin–orbit coupling.", "The remaining notes are on the crystal's structure and ground state.", "Sm is calculated as trivalent, with its 4f electrons held in the core, so their moment and levels are left out. Its PAW file is pslibrary's, regenerated with an added f projector that was set by agreement with VASP.", "Sm's empty 4f level may really lie below the conduction band, and narrow the gap.", "A partly filled 5f shell has several states in r²SCAN, and a calculation can end in one that is up to 0.1 eV per atom above the lowest, with another gap and another ranking of the magnetic orders.", "The ground state's moments on uranium are the spins alone, without the orbital moments that spin–orbit coupling brings. The real moments on uranium, and their order, may be quite different, or they may vanish.", "r²SCAN puts the filled 5f levels of uranium too high and the empty ones too low, so the real gap may be much wider than r²SCAN's.", "r²SCAN+rVV10 can choose the wrong magnetic order, or give one to a crystal that really has none."], "caution": "The crystal's structure or ground state is in some doubt; see the notes after the results.", "values": {"mean_charges_e": {"Sm": 1.87, "U": 1.97, "Se": -1.14}, "charges_of_unlike_sites_e": {"Se1": -1.21, "Se2": -1.18, "Se3": -1.2, "Se4": -1.07}, "mean_basin_volumes_Å3": {"Sm": 18.4, "U": 19.8, "Se": 28.7}}, "structure": {"cell": {"a": 12.286, "b": 8.355, "c": 7.798}, "sites": [["Sm", "8d", 0.1788, 0.0019, 0.0188], ["U", "4c", 0.4893, 0.25, 0.0783], ["Se", "4c", 0.2165, 0.25, 0.2991], ["Se", "4c", 0.3166, 0.25, 0.8258], ["Se", "4c", 0.5, 0.25, 0.4613], ["Se", "8d", 0.0981, 0.0455, 0.6631]], "relaxed_in": "r²SCAN+rVV10", "starting_structure": "a calculated one from the Materials Project"}, "ground_state": {"method": "r²SCAN+rVV10", "program": "our DFT code", "energy_above_hull_meV_per_atom": 0, "magnetic_order_without_4f_moments": "antiferromagnetic", "kind_of_order_is_decided_in_this_method": false}, "notes_on_the_results": {"notes": ["The remaining notes are on the crystal's structure and ground state.", "The magnetic order is undecided, since the lowest states are too close to rank with confidence.", "The gap depends on the order: in r²SCAN+rVV10 and on the same k-points, another state, with a net moment of 2.0 μB per formula unit, has a gap that is 0.09 eV narrower.", "A further run in VASP shows that spin–orbit coupling may open, close or invert a gap in the ground state."]}, "run_times": {"this_property": ["Our DFT code, r²SCAN+rVV10 single point with Bader charges (32 atoms, 75 k-points, spin-polarised): 4.0 min on 16 vCPUs (AMD EPYC)."]}}